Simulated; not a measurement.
{"material": "amorphous Y₀.₆Hf₀.₄O₁.₇ on Ge", "family": "amorphous insulators on silicon, germanium and other cubic channels", "design": {"channel": "Ge", "host": "Y", "guest": "Hf", "share": 0.4, "nitrogen": 0}, "what": "band alignment of amorphous Y₀.₆Hf₀.₄O₁.₇ and Ge(001), as the mean of 10 stacks", "method": "A stack is periodic, with two abrupt interfaces on Ge(001), and has no native oxide, interlayer, hydrogen or fixed charge. The insulator has just enough extra anions to take the electrons of the faces' cut bonds. The insulator was melted and quenched between the faces by the learned potential PET-MAD, with every mass set to 25 u, under restraints that keep the channel whole, its back bonds free of anions, the anions apart and the film unpolarised. Then r²SCAN relaxed it for up to about eight steps at one k-point, with the channel's inner planes held, and lined up the two sides by the potentials at their atoms. The insulator's edges are medians over 6 cells of the glass alone, which PET-MAD quenched and r²SCAN relaxed. They are from PBE0 with 1/ε∞ of exact exchange, in one snapshot of PET-MAD's zero-point and 300 K vibrations. The channel's edges are HSE06's at r²SCAN's lattice, with the valence edge raised as spin–orbit coupling raises r²SCAN's. The code is our DFT code, but for the channel's lattice and spin–orbit shift and the glass's ε∞, which are VASP's. The optical permittivity is from r²SCAN in VASP.", "check_against_measurements": {"summary": "This method failed its check, against internal photoemission from one group on 12 channels and photoemission from seven groups on silicon. Between channels, a change in the insulator's conduction edge over the channel's valence edge was 0.68 eV off (root mean square), where 0.5 was allowed and predicting no change gives 0.70. A change of insulator was 0.69 eV off for electrons, against 0.64, and 0.87 for holes, against 0.92. Without silica, both were about twice as far off as predicting no change. Against internal photoemission, the conduction edges of insulators other than silica lay 0.5 eV too low on silicon, on average, and 0.5 eV too high on germanium. Barriers for holes were 0.7 eV too high on average, and Al₂O₃'s and HfO₂'s on silicon 0.9 to 2.3 eV too high. Nine of the alloy channels weren't compared, SiGe among them. The channel's gap, which the barrier for electrons subtracts, is unchecked, as are the density, the permittivity and the bonds.", "properties": {}}, "caveats": ["The potential feels no long-range field, and it sets where the ions near the interface end up, and so the interface's dipole. Melting eight pairs again in r²SCAN moved their mean barriers by up to 0.7 eV, and the standard errors leave that out.", "A stack has a gap if r²SCAN gives it over 0.3 eV at its one k-point. The others are averaged in, and the mean is unsound if they are the majority.", "By our own rule, a cell is partly crystallised if its cations' strongest Bragg peak is over half a perfect crystal's. Glassy ones have 0.15 to 0.4 of it, and some lie between.", "The hybrid's gaps of these glasses can miss those of real films by about 2 eV either way. Silica's is 9.9 eV against a measured 8.9 (Afanas'ev and Stesmans, 2000)."], "percent_of_stacks_with_a_gap": 90.0, "channel_gap_ev": 0.618, "values": {"electron_barrier_ev": 2.687, "hole_barrier_ev": 2.691, "insulator_gap_ev": 5.996, "density_g_cm3": 6.639, "optical_permittivity": 3.904}, "standard_errors_of_sampling": {"electron_barrier_ev": 0.134, "hole_barrier_ev": 0.117, "insulator_gap_ev": 0.098, "density_g_cm3": 0.057, "optical_permittivity": 0.037}, "standard_deviation_between_stacks_ev": 0.328, "with_the_glass_edges_from": {"r2scan": {"electron_barrier_ev": 2.243, "hole_barrier_ev": 1.65}, "hse06": {"electron_barrier_ev": 2.548, "hole_barrier_ev": 2.36}, "dielectric_dependent_pbe0_at_rest": {"electron_barrier_ev": 2.906, "hole_barrier_ev": 2.794}}, "partly_crystallised_but_counted_with_the_rest": {"stacks": "0 of 10", "cells_of_the_glass": "0 of 6"}, "definitions": "The barrier for holes is the channel's valence edge less the insulator's, and that for electrons is the insulator's conduction edge less the channel's. By our own rule, the glass's valence edge passes over one filled level for every 20 anions, which in oxides usually puts it 0.2 to 0.7 eV under the highest, and with nitrogen can put it further. Its conduction edge passes over up to as many empty levels that are spread over fewer than ten atoms.", "run_times": ["r²SCAN and HSE06 on the channel's crystal in our DFT code (8 atoms): 44 s on 16 vCPUs (Intel Xeon).", "melt, quench and vibrations of the glass with PET-MAD, 6 runs (100 atoms): 817 to 2,435 s each on 4 vCPUs (AMD EPYC, Intel Xeon).", "r²SCAN relaxation of the glass in our DFT code, 6 runs (100 atoms): 162 to 617 s each on 16 vCPUs (AMD EPYC, Intel Xeon).", "levels of the glass in our DFT code, once with HSE06 and twice with dielectric-dependent PBE0, 6 runs (100 atoms): 438 to 1,400 s each on 16 vCPUs (AMD EPYC, Intel Xeon).", "melt and quench of the insulator on the channel with PET-MAD, 10 runs (220 atoms): 492 to 1,293 s each on 16 vCPUs (AMD EPYC, Intel Xeon).", "r²SCAN relaxation of the stack in our DFT code, 10 runs (220 atoms): 246 to 796 s each on 16 vCPUs (AMD EPYC, Intel Xeon)."]}